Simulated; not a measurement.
{"formula": "SrNb2O3(PO4)2", "space_group": "R-3m", "property": "relaxed structure and formation energy", "method": {"name": "r²SCAN", "program": "dft", "known_error": "On oxides and halides in our tests, it missed measured formation enthalpies by 0.07 eV per atom and volumes by 1% on average. Its competing phases and elements may have used any of our builds. Put on one zero, their energies agreed within 0.13 meV per atom in nine of ten, but about one magnetic run in fifty ended in another state."}, "notes": ["A learned potential took the relaxation's first steps, and DFT finished it. No distortion of lower symmetry was looked for, except any that an order of spins or orbitals brings, so the crystal may be unstable against one.", "The hull is built from a list of measured and predicted phases of these elements, in the same method. Most of those were relaxed by a learned potential and then loosely by DFT, which in a few left the potential's cell as it was.", "In our tests the cohesive energies of 22 transition metals missed by 0.4 eV per atom on average, and a compound carries its elements' errors in proportion.", "A label such as O1 counts that element's sites, in the structure's order.", "Our list of phases has no other structure of this formula, so none was compared.", "The gap in r²SCAN is typically 20 to 30% too narrow, by our tests."], "structure": {"cell": {"a": 5.273, "c": 27.755}, "sites": [["Sr", "3a", 0, 0, 0], ["Nb", "6c", 0, 0, 0.127], ["P", "6c", 0, 0, 0.3934], ["O", "6c", 0, 0, 0.3394], ["O", "9d", 0.5, 0, 0.5], ["O", "18h", 0.1591, 0.8409, 0.5868]], "relaxed_in": "r²SCAN", "before_relaxation": {"source": "a calculated one, made by putting other elements into a structure from the Materials Project or the Crystallography Open Database and relaxing it with the learned potential PET-OMat", "space_group": "R-3m", "cell": {"a": 5.339, "c": 28.38}, "sites": [["Sr", "3a", 0, 0, 0], ["Nb", "6c", 0, 0, 0.1272], ["P", "6c", 0, 0, 0.3943], ["O", "6c", 0, 0, 0.341], ["O", "9d", 0.5, 0, 0.5], ["O", "18h", 0.1587, 0.8413, 0.5863]]}}, "values": {"formation_energy_eV_per_atom": -2.82, "energy_above_hull_meV_per_atom": 32, "cohesive_energy_eV_per_atom": 6.11, "band_gap_eV": 2.38, "gap_is_direct": true, "least_direct_gap_eV": 2.38, "density_g_per_cm3": 3.81, "volume_Å3_per_atom": 13.92, "magnetic_order": "none", "dimensions_of_bonding": 3, "is_polar": false, "nearest_neighbours_Å": {"P–O": 1.5, "Nb–O": 1.88, "Sr–O": 2.73}, "neighbours": {"Sr": "12 O (6 at 2.73 and 6 at 3.05 Å)", "Nb": "6 O (3 at 1.88 and 3 at 2.06 Å) [NbO₆ octahedron, angles 84 to 93°]", "P": "4 O (1 at 1.50 and 3 at 1.55 Å)", "O1": "1 P at 1.50 Å and 3 Sr at 3.05 Å", "O2": "2 Nb at 1.88 Å (180° apart)", "O3": "1 P at 1.55 Å, 1 Nb at 2.06 Å (P–O–Nb 161°) and 1 Sr at 2.73 Å"}, "shortest_distances_of_other_pairs_Å": {"Sr–Nb": 3.53, "Nb–Nb": 3.76}, "lowest_mixture_of_other_formulas": [{"formula": "NbO(PO4)", "space_group": "P2_1/c", "share_of_atoms": 0.383, "formation_energy_eV_per_atom": -2.694, "structure_is_from": "the Materials Project"}, {"formula": "Sr2P2O7", "space_group": "Pnma", "share_of_atoms": 0.344, "formation_energy_eV_per_atom": -3.023, "structure_is_from": "the Materials Project"}, {"formula": "Nb9O21(PO4)", "space_group": "I-4", "share_of_atoms": 0.273, "formation_energy_eV_per_atom": -2.857, "structure_is_from": "the Materials Project"}], "energy_above_that_mixture_meV_per_atom": 32}, "notes_on_the_results": {"notes": ["Through its 12 O, Sr shares faces with 2 Nb, and edges with 6 Sr and 6 P. Through its 6 O, Nb shares a face with 1 Sr, and corners with 3 Nb (Nb–O–Nb 180°) and 3 P. Through its 4 O, P shares edges with 3 Sr, and corners with 3 Nb.", "The formation energy is relative to fcc Sr (ferromagnetic in r²SCAN, unlike the real metal; the moments lower that metal by about 8 meV per Sr atom), bcc Nb, black P (measured enthalpies usually start from red P or else from white P, which lies higher) and O₂ molecules.", "No moments survive from a start with parallel spins.", "The band gap is direct, at Γ."]}, "run_times": {"relaxation_and_ground_state": ["The learned potential PET-MAD, first guess at the structure, which DFT may not use (16 atoms): 14 s on 4 vCPUs (Intel Xeon).", "r²SCAN single point, 2 runs (16 atoms): 9 s (49 k-points, spin-polarised) and 17 s (196 k-points) on 4 vCPUs (AMD EPYC).", "r²SCAN relaxation (16 atoms, 49 k-points, 4 steps): 12 s on 4 vCPUs (AMD EPYC).", "r²SCAN single point with band energies, 2 runs (16 atoms, 49 k-points): 7 s (bands at 8 k-points) and 12 s (bands at 35 k-points) on 4 vCPUs (AMD EPYC).", "Together these used 4.7 vCPU-minutes."]}}